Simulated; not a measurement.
{"formula": "Ba3Sr3In2Ga", "space_group": "P-62m", "property": "plasma frequency and Fermi velocity", "method": {"name": "r²SCAN", "program": "The DFT code and BoltzTraP2 26.3.1", "known_error": "In our tests on 28 metals, its plasma frequencies missed the measured ones by 13% in the median and were mostly too high, most of all in the magnets Fe and FeSn, at 1.7 and 2.6 times the measured."}, "notes": ["BoltzTraP2 interpolated the bands from 64 irreducible k-points. The sums over the Fermi surface are at 300 K, without spin–orbit coupling. The plasma frequency is Drude's, unscreened. All electrons are taken to have one mean free path λ, which isn't calculated. Correlations that make electrons heavier are left out.", "These are the figures of the magnetic order that is given, and can change much with that order."], "caution": "The crystal's structure or ground state is in some doubt; see the notes after the results.", "values": {"plasma_frequency_eV": 1.98, "rms_fermi_velocity_1e5_m_per_s": 3.68, "resistivity_times_mean_free_path_1e-16_ohm_m2": 51.4, "lowest_plasma_frequency_eV": 1.12, "highest_plasma_frequency_eV": 3.04, "resistivity_times_mean_free_path_along_best_axis_1e-16_ohm_m2": 24.9, "resistivity_times_mean_free_path_along_worst_axis_1e-16_ohm_m2": 109, "spin_polarisation_of_current_percent": -10}, "structure": {"cell": {"a": 9.449, "c": 4.89}, "sites": [["Ba", "3f", 0.2484, 0, 0], ["Sr", "3g", 0.5887, 0, 0.5], ["In", "2c", "1/3", "2/3", 0], ["Ga", "1b", 0, 0, 0.5]], "relaxed_in": "r²SCAN", "starting_structure": "a calculated one from the Alexandria database"}, "ground_state": {"method": "r²SCAN", "program": "dft", "energy_above_hull_meV_per_atom": 82, "magnetic_order": "ferromagnetic"}, "notes_on_the_results": {"notes": ["The plasma frequency is 1.12 eV in the ab plane and 3.04 along c, with a root mean square of 1.98.", "The resistivity times λ is 109 × 10⁻¹⁶ Ω m² in the ab plane and 24.9 along c, with a harmonic mean of 51.4.", "The mean plasma frequency is 1.33 eV for the majority spin and 1.47 eV for the minority spin, which add in squares. In these sums the two spins have 0.11 and 0.35 states per eV and atom, with root-mean-square velocities of 5.11 and 3.12 × 10⁵ m/s. With one relaxation time, the current's spin polarisation is 10%, in favour of the minority spin.", "The remaining notes are on the crystal's structure and ground state.", "DFT often gives a metal weak moments that the real one lacks, so this one's may not be real."]}, "run_times": {"this_property": ["r²SCAN single point with band energies, 3 runs (9 atoms, 324 k-points, spin-polarised): from 17 s (bands at 30 k-points) to 46 s (bands at 320 k-points) on 16 vCPUs (AMD EPYC), summing to 94 s.", "BoltzTraP2, band interpolation and Boltzmann transport, 2 runs (9 atoms, 11 bands): 5 s (30 irreducible k-points) and 5 s (64 irreducible k-points) on 4 vCPUs (Intel Xeon).", "Together these used 26 vCPU-minutes."]}}